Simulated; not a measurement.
{"formula": "Sr2Si", "space_group": "Pnma", "property": "surface energy and band edges", "of": {"face": "(1 0 0)", "termination": "Sr, with Sr at 1.07 Å and 2 Si at 1.88 Å beneath it as cut"}, "method": {"name": "r²SCAN on a slab, with HSE06 for the band edges that are marked so", "program": "dft", "known_error": "In our tests on ten faces, ionisation energies were on average 0.4 eV off in HSE06 and 0.8 in r²SCAN, and up to 1.1 and 1.7 too low (MgO), and seven faces' affinities 0.3 and 0.4 eV off on average, and up to 0.9 and 1.2; the surface energy is untested."}, "notes": ["The band edges are the crystal's own, and leave out the face's states in the gap.", "The cut breaks 16.2 Sr–Sr (3.76 to 3.86 Å) and 12.2 Sr–Si (3.24 to 3.46 Å) bonds per nm², for the two new faces together.", "The Sr–Sr pairs were taken for bonds by their distances alone. Here those atoms are at most weakly bonded to each other, so those pairs are better read as contacts.", "The slab is bare and stoichiometric. A learned potential (PET-OMat) chose its cut and starting positions, from which r²SCAN relaxed it, with its middle held. A reconstruction may have been missed."], "values": {"surface_energy_J_per_m2": 0.63, "ionisation_energy_eV": 2.23, "electron_affinity_eV": 1.61, "ionisation_energy_hse06_eV": 2.34, "electron_affinity_hse06_eV": 1.53, "gap_at_face_eV": 0.49, "filled_surface_states_above_valence_top_eV": 0.13, "tensile_surface_stress_averaged_over_directions_N_per_m": 1.1, "outer_atoms_move_out_from_slab_middle_A": {"Sr": -0.36}}, "structure": {"cell": {"a": 8.132, "b": 5.142, "c": 9.58}, "sites": [["Sr", "4c", 0.0187, 0.25, 0.1739], ["Sr", "4c", 0.1506, 0.25, 0.5785], ["Si", "4c", 0.2532, 0.25, 0.8985]], "relaxed_in": "r²SCAN", "starting_structure": "a measured one from the Crystallography Open Database", "slab": {"atoms": 36, "thickness_A": 24.4, "surface_cell": {"a": 5.14, "b": 9.58, "gamma": 90.0}}}, "ground_state": {"method": "r²SCAN", "program": "dft", "energy_above_hull_meV_per_atom": 0, "magnetic_order": "none"}, "notes_on_the_results": {"notes": ["Another cut of this face gives 0.72 J/m².", "The remaining notes are on the crystal's structure and ground state.", "At its size, the gap in r²SCAN is typically 20 to 40% too narrow, by our tests, and can be under half the real one."]}, "run_times": {"this_property": ["The learned potential PET-OMat, first guess at the structure, which DFT may not use (12 atoms): 11 s on 4 vCPUs (Intel Xeon).", "The learned potential PET-OMat, screening and relaxations of candidate slabs, 3 runs (at most 128 atoms): from 50 s (1 face) to 5.3 min (13 faces) on 16 vCPUs, summing to 7.0 min.", "r²SCAN relaxation in a fixed cell, 2 runs (24 atoms, 15 k-points, cell with vacuum): 29 s (6 steps) and 73 s (5 steps) on 4 vCPUs.", "r²SCAN relaxation in a fixed cell, 9 runs (cell with vacuum): from 21 s (24 atoms, 15 k-points, 6 steps) to 82 s (36 atoms, 24 k-points, 5 steps) on 16 vCPUs (AMD EPYC), summing to 6.2 min.", "r²SCAN single point, 9 runs: from 12 s (12 atoms, 90 k-points) to 56 s (24 atoms, 8 k-points, cell with vacuum) on 4 vCPUs, summing to 4.6 min.", "r²SCAN single point, 12 runs: from 15 s (24 atoms, 18 k-points, cell with vacuum) to 1.8 min (36 atoms, 55 k-points, cell with vacuum) on 16 vCPUs, summing to 8.1 min.", "r²SCAN single point with band energies, 4 runs (36 atoms, cell with vacuum): from 42 s (18 k-points, bands at 18 k-points) to 1.7 min (24 k-points, bands at 22 k-points) on 16 vCPUs (AMD EPYC), summing to 4.2 min.", "r²SCAN single point with band energies (12 atoms, 54 k-points, bands at 1 k-point): 10 s on 4 vCPUs (AMD EPYC).", "HSE06 single point with band energies (12 atoms, 54 k-points, bands at 3 k-points): 28 s on 32 vCPUs (AMD EPYC).", "HSE06 single point, 5 runs (24 atoms, 8 k-points, cell with vacuum): 5.2 to 8.4 min each on 16 vCPUs (AMD EPYC), summing to 35 min.", "Together these used 17 vCPU-hours.", "These runs were for 5 cuts of its faces together."]}}